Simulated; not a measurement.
{"step": "Si–Cl + H₂O → Si–OH + HCl", "site": "a dangling bond on Si, backed by three C", "place": "0.8 Å into the 4H-SiC from interface 1, the Si face, (0001), of 4H-SiC under SiO₂", "stack": "SiO₂ on the polar faces of 4H-SiC", "series": ["water at one passivated site (at H183, a dangling bond on Si, backed by three C) in a stack of SiO₂ on the polar faces of 4H-SiC, by the passivant", "the step X–Cl + H₂O → X–OH + HCl (X is the site's own atom), at the dangling bonds in a stack of SiO₂ on the polar faces of 4H-SiC"], "model": "The clean cell has 282 atoms and is 11.1 × 11.1 Å in the plane. It repeats 15 Å of 4H-SiC and 11 Å of amorphous SiO₂, with no vacuum. In the plane the 4H-SiC has r²SCAN's lattice constant (a = 3.078 Å). The film is one small, fully bonded network of about 2.2 g/cm³, which stands in for the glass. Interface 1 has 11 Si–O bonds to the film, with one C adatom on three Si. Interface 2 has eight C–Si and three C–O bonds to the film. The cell is one of 48 networks that were annealed by switching bonds under a model of springs, with eight H atoms on chosen sorts of site. The learned potential PET-MAD relaxed the lowest, and r²SCAN chose among eight for a low energy, a clean gap, a small field in the channel and a usual density. The cell was aged until 47 anneals and pushes with PET-MAD proposed nothing that r²SCAN put 0.01 eV lower. r²SCAN then relaxed its atoms and its period. A real interface has many local structures, and this is only one.", "method": "Plane-wave PAW DFT in our DFT code, with waves that fade out about a cutoff of 510 eV and end at 561, the one k-point (¼, ¼, ¼) and 0.01 eV of Gaussian smearing. A model of springs sketched routes for this step, with its possible partners and the sides from which they meet. PET-MAD and another learned potential followed those, and proposed 4 routes. The meta-GGA r²SCAN took a single point at each one's top, and relaxed the ends of the lowest 2, with all atoms free in a fixed lattice. It ran a climbing-image nudged elastic band of five inner images on 1 of them. The screened hybrid HSE06 then relaxed that route's ends and band again. The values in the double range-separated hybrid HISS are single points on HSE06's structures. The values in r²SCAN+rVV10 and the GGA RPBE are single points on r²SCAN's structures. The periodic images of each stage's fitted dipole are removed by this study's own model of layered dielectrics. Every functional's start, top and end were solved with a search for lower electronic states. This is one step at one site of one model, and another mechanism can be lower. The energies have no vibrations, tunnelling or temperature.", "known_errors": "Against 10 measured activation energies of H₂'s reaction with dangling bonds and of the H's loss, with zero-point terms, HSE06 was 0.35 eV off on average (16% of their size). That missed our marks, but beat predicting no change between like cases. The others' mean misses were: HISS 0.36 eV (17%), r²SCAN 0.39 eV (18%). At the Si and Ge of a channel, its barriers counted from H₂ in the gas were on average 0.33 eV too low (21%), and its energies to free an H atom 0.48 eV too high (18%). Some of the measured barriers count from H₂ dissolved in the oxide, which could move that first error by 0.1 eV (6%) either way. Those are all in Si, SiGe, SiC or SiO₂, and no other material's, passivant's or step's energy was checked. In 162 cases drawn at random, a wider search from another seed found a top over 0.1 eV lower in r²SCAN for 11, by up to 1.05 eV (65% of its barrier). In 124 cases, VASP's r²SCAN barrier on the same structures differed by 0.01 eV on average (0.9%). A site alone was relaxed once from the clean stack's structure, with no search for lower forms. ", "notes": ["In HSE06 and r²SCAN the program warned that an end may lie above its minimum, which would make the barrier from it too low.", "In r²SCAN the path dips at least 0.09 eV under its end on that side of the top, so the barrier from that dip is higher."], "conventions": "The reaction energy is the end's less the start's. Each is this route's own local minimum, with the reactants or the products side by side, and their lowest form can lie well under it. Atoms keep their numbers in the clean stack, but for added ones and the site's own H, which follow those, and z runs across the layers. Each near atom is given in one periodic image, so a bond may cross the cell's edge. An IAO charge is an atom's charge in our DFT code's intrinsic atomic orbitals.", "bonds_in_HSE06": {"broken": ["Si171–Cl283", "O284–H286"], "formed": ["Si171–O284", "Cl283–H286"]}, "barrier_eV": {"HSE06": 1.69, "HISS": 1.74, "r²SCAN": 1.52, "r²SCAN+rVV10": 1.49, "RPBE": 1.57}, "reverse_barrier_eV": {"HSE06": 1.92, "HISS": 2.05, "r²SCAN": 1.8, "r²SCAN+rVV10": 1.77, "RPBE": 1.71}, "reaction_energy_eV": {"HSE06": -0.23, "HISS": -0.3, "r²SCAN": -0.28, "r²SCAN+rVV10": -0.28, "RPBE": -0.14}, "eV over the neutral passivated site alone and H₂O in the gas": {"start": {"HSE06": 0.18, "HISS": 0.12, "r²SCAN": -0.05, "r²SCAN+rVV10": -0.27, "RPBE": 0.61}, "top": {"HSE06": 1.87, "HISS": 1.86, "r²SCAN": 1.47, "r²SCAN+rVV10": 1.23, "RPBE": 2.18}, "end": {"HSE06": -0.05, "HISS": -0.19, "r²SCAN": -0.32, "r²SCAN+rVV10": -0.54, "RPBE": 0.47}}, "agreement_of_the_functionals": {"spread_of_the_barrier": "0.25 eV, or 15% of HSE06's barrier", "all_give_the_reaction_energy_one_sign": true}, "paths": {"HSE06": {"distance_along_it_angstrom": [0.0, 3.21, 6.09, 9.47, 12.11, 14.46, 15.39], "uncorrected_energy_eV": [0.0, 1.11, 1.1, 1.69, -0.23, -0.18, -0.23], "lengths_angstrom": {"Si171–Cl283": [2.05, 3.59, 3.92, 3.74, 3.49, 3.91, 3.97], "Si171–O284": [5.3, 5.63, 5.09, 3.4, 1.75, 1.63, 1.62], "Cl283–H286": [4.15, 4.57, 3.08, 2.45, 1.79, 1.28, 1.28], "O284–H286": [0.96, 0.96, 0.96, 0.96, 1.02, 2.55, 3.17]}}, "r²SCAN": {"distance_along_it_angstrom": [0.0, 2.48, 4.83, 7.67, 10.46, 13.37, 16.28], "uncorrected_energy_eV": [0.0, 0.69, 0.82, 0.97, 1.52, -0.37, -0.28], "lengths_angstrom": {"Si171–Cl283": [2.06, 3.34, 3.92, 3.93, 3.71, 3.53, 3.97], "Si171–O284": [5.26, 5.55, 5.6, 4.82, 3.37, 1.73, 1.63], "Cl283–H286": [4.09, 4.02, 4.55, 2.77, 2.43, 1.67, 1.28], "O284–H286": [0.96, 0.96, 0.96, 0.96, 0.96, 1.07, 3.17]}}}, "hydrogen's_vibrations_in_r²SCAN": {"moving_atoms_with_all_others_held": ["H286"], "harmonic_modes_per_cm": {"start": [469, 1162, 3642], "top": [446, 1107, 3696], "end": [285, 443, 2853]}, "note": "The top's unstable mode needs atoms that are held here, so it isn't among these, and the top's zero-point term keeps a mode too many.", "zero_point_energy_to_add_eV": {"barrier": {"H": -0.002, "D": -0.001}, "reverse_barrier": {"H": 0.103, "D": 0.073}, "reaction_energy": {"H": -0.105, "D": -0.074}}}, "rates": {"about": "Estimates as (kT/h) exp(−barrier/kT), with any zero-point term above, and with no entropy or tunnelling. They are for atoms that already lie as at that end, so the supply of a reactant isn't in them. A barrier under 0.15 eV has none, nor has a path with no top between its ends, or an end that is held or that lies over a dip. The isotope ratio is from the harmonic partition functions of the modes above. An error of 0.1 eV is a factor of 18 at 125 °C, and of 6 at 400 °C.", "forward at 125 °C": {"log10_per_second": {"HSE06": -8.4, "HISS": -9.1, "r²SCAN": -6.3, "r²SCAN+rVV10": -5.9, "RPBE": -6.9}, "spread_in_decades": 3.2, "rate_over_that_with_D_for_every_moving_H": 1.0}, "forward at 400 °C": {"log10_per_second": {"HSE06": 0.5, "HISS": 0.1, "r²SCAN": 1.8, "r²SCAN+rVV10": 2.0, "RPBE": 1.4}, "spread_in_decades": 1.9, "rate_over_that_with_D_for_every_moving_H": 1.0}, "reverse at 125 °C": {"log10_per_second": {"HSE06": -12.7, "HISS": -14.3, "r²SCAN": -11.2, "r²SCAN+rVV10": -10.8, "RPBE": -10.0}, "spread_in_decades": 4.3, "rate_over_that_with_D_for_every_moving_H": 0.5}, "reverse at 400 °C": {"log10_per_second": {"HSE06": -2.0, "HISS": -3.0, "r²SCAN": -1.1, "r²SCAN+rVV10": -0.9, "RPBE": -0.4}, "spread_in_decades": 2.6, "rate_over_that_with_D_for_every_moving_H": 0.7}}, "electrons_in_HSE06": {"gap of 4H-SiC, eV": 3.13, "start": {"iao_charges": {"Cl283": -0.21, "O284": -0.8, "H285": 0.38, "H286": 0.38, "Si171": 1.06}, "localised orbitals over the valence edge of 4H-SiC": [{"eV": -1.51, "spin": "both", "filling": 1.0, "largest_shares": {"O284": 0.34}}]}, "top": {"iao_charges": {"Cl283": -0.25, "O284": -0.78, "H285": 0.38, "H286": 0.39, "Si171": 1.2}, "localised orbitals over the valence edge of 4H-SiC": [{"eV": 1.75, "spin": "both", "filling": 1.0, "largest_shares": {"C181": 0.48}}, {"eV": 2.61, "spin": "both", "filling": 0.0, "largest_shares": {"Si171": 0.4}}]}, "end": {"iao_charges": {"Cl283": -0.11, "O284": -0.81, "H285": 0.37, "H286": 0.25, "Si171": 1.27}}}, "ends_in_HSE06": {"start": [{"atom": "Cl283", "bonds_angstrom": {"Si171": 2.052}}, {"atom": "O284", "bonds_angstrom": {"H285": 0.958, "H286": 0.961}, "bond_angles_degrees": [105.0]}, {"atom": "H285", "bonds_angstrom": {"O284": 0.958}}, {"atom": "H286", "bonds_angstrom": {"O284": 0.961}}, {"atom": "Si171", "bonds_angstrom": {"C156": 1.87, "C153": 1.873, "C155": 1.897, "Cl283": 2.052}, "bond_angles_degrees": [94.5, 106.9, 108.3, 113.5, 113.9, 119.3]}], "end": [{"atom": "Cl283", "bonds_angstrom": {"H286": 1.281}}, {"atom": "O284", "bonds_angstrom": {"H285": 0.964, "Si171": 1.625}, "bond_angles_degrees": [118.3]}, {"atom": "H285", "bonds_angstrom": {"O284": 0.964}}, {"atom": "H286", "bonds_angstrom": {"Cl283": 1.281}}, {"atom": "Si171", "bonds_angstrom": {"O284": 1.625, "C156": 1.866, "C153": 1.883, "C155": 1.906}, "bond_angles_degrees": [98.3, 103.2, 108.7, 111.3, 114.8, 120.2]}]}, "near_atoms_in_HSE06_angstrom": {"start": {"H286": [1.1, -0.35, 3.27], "O284": [0.84, -0.05, 2.4], "H285": [0.08, -0.59, 2.17], "O277": [-1.45, 0.64, -1.26], "Cl283": [1.1, -0.07, -0.86], "O247": [-1.85, -0.81, 2.04], "O264": [3.16, -0.64, 0.62], "Si179": [-1.25, 0.53, -2.87], "O225": [0.96, 2.96, -1.16], "Si207": [-2.38, 0.72, 2.26], "C153": [-0.02, -0.75, -3.43], "O236": [2.51, 1.85, 1.35], "Si171": [1.67, -0.22, -2.83], "Si211": [2.84, -2.21, 0.45], "Si220": [3.5, 0.94, 0.45], "O281": [1.89, -2.76, 1.64], "O221": [0.42, 2.81, 2.98], "O226": [2.39, -2.81, -1.0], "Si172": [0.9, 2.76, -2.8], "O241": [3.67, 1.58, -1.05], "Si203": [-2.12, -2.21, 2.83], "O268": [-1.69, 1.34, 3.56], "C156": [2.16, 1.5, -3.38], "C181": [-2.09, -2.88, -1.57], "H182": [-2.11, -2.83, -0.48], "C155": [3.06, -1.42, -3.3], "O270": [-1.01, -2.42, 3.98], "Si168": [2.56, -3.1, -2.62], "Si174": [3.86, 1.9, -2.65], "O231": [1.37, -0.61, 5.11], "Si138": [0.02, -0.73, -5.32], "O259": [2.75, -2.65, 4.22], "Si141": [2.19, 1.51, -5.27], "Si208": [0.51, 0.35, 6.09], "Si212": [1.97, -2.07, 5.52], "Si140": [3.05, -1.44, -5.23]}, "top, those over 0.1 Å from the start": {"H286": [0.0, 0.0, 0.0], "O284": [0.73, 0.62, 0.08], "H285": [0.36, 1.47, -0.16], "Cl283": [-0.3, -2.31, -0.76], "O264": [2.86, -0.57, 0.18], "C153": [0.08, -0.7, -3.37], "O236": [2.56, 1.83, 1.45], "Si171": [1.79, -0.21, -3.03], "Si211": [2.78, -2.17, 0.38], "O281": [1.85, -2.66, 1.62], "O221": [0.41, 2.69, 2.95], "O226": [2.55, -2.93, -1.04], "O241": [3.65, 1.7, -1.03], "C181": [-3.04, -3.18, -1.44], "H182": [-3.31, -3.29, -0.41], "Si168": [2.65, -3.16, -2.65]}, "end, those over 0.1 Å from the start": {"H286": [0.28, -1.18, 1.33], "O284": [1.47, 0.2, -1.26], "H285": [0.79, -0.29, -0.78], "O277": [-1.31, 0.66, -1.24], "Cl283": [-0.2, -1.73, 0.28], "O247": [-1.93, -0.78, 2.22], "O264": [2.91, -0.64, 0.54], "O236": [2.32, 1.76, 1.32], "Si220": [3.36, 0.92, 0.38], "O281": [1.97, -2.76, 1.72], "O221": [0.37, 2.73, 2.95], "Si203": [-2.2, -2.21, 2.94], "O268": [-1.81, 1.42, 3.59], "H182": [-2.21, -2.92, -0.51]}}, "run_times": ["r²SCAN relaxation in our DFT code (282 atoms): 48 s on 16 vCPUs (AMD EPYC).", "r²SCAN single point with a search for lower states in our DFT code, 5 runs (282 to 285 atoms): 100 to 340 s each on 16 vCPUs (AMD EPYC, Intel Xeon).", "sketches of the reaction's routes from a model of springs: 6 s on 2 vCPUs (AMD EPYC).", "searches for saddles and their ends with a learned potential, and not DFT (285 atoms): 48 s on one shared H100.", "r²SCAN single point in our DFT code, 4 runs (285 atoms): 31 to 119 s each on 16 vCPUs (AMD EPYC, Intel Xeon, Intel Xeon 6975P-C).", "r²SCAN relaxation of a reaction's end in our DFT code, 9 runs (282 to 285 atoms): 82 to 201 s each on 16 vCPUs (AMD EPYC, Intel Xeon).", "search of the reaction's routes with the learned potential PET-MAD (285 atoms): 1,235 s on 16 vCPUs (AMD EPYC).", "r²SCAN elastic band in our DFT code (285 atoms): 3,199 s on 16 vCPUs (Intel Xeon).", "r²SCAN single point with a search for lower states in our DFT code (285 atoms): 27 s on one H100.", "HSE06 relaxation in our DFT code (282 atoms): 221 s on 16 vCPUs (AMD EPYC).", "HSE06 single point with a search for lower states in our DFT code (282 atoms): 29 s on one H200.", "HSE06 relaxation of a reaction's end in our DFT code, 3 runs (282 to 285 atoms): 15 s each on one H100.", "HSE06 elastic band in our DFT code (285 atoms): 149 s on one H100.", "HSE06 single point with a search for lower states in our DFT code, 5 runs (282 to 285 atoms): 32 to 45 s each on one H100.", "HISS single point with a search for lower states in our DFT code, 5 runs (282 to 285 atoms): 47 to 70 s each on one H100.", "HISS single point with a search for lower states in our DFT code (282 atoms): 53 s on one H200.", "RPBE single point with a search for lower states in our DFT code, 5 runs (282 to 285 atoms): 77 to 774 s each on 16 vCPUs (AMD EPYC, Intel Xeon 6975P-C, Intel Xeon Platinum 8488C).", "RPBE single point with a search for lower states in our DFT code (285 atoms): 22 s on one H100.", "r²SCAN+rVV10 single point with a search for lower states in our DFT code, 5 runs (282 to 285 atoms): 80 to 1,061 s each on 16 vCPUs (AMD EPYC, Intel Xeon).", "r²SCAN+rVV10 single point with a search for lower states in our DFT code (285 atoms): 27 s on one H100.", "r²SCAN displacements of hydrogen in our DFT code, 3 runs (285 atoms): 164 to 170 s each on 16 vCPUs (AMD EPYC)."]}